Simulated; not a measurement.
{"formula": "LaCo2Sn2", "space_group": "C2/m", "property": "electric field gradients and quadrupole couplings", "method": {"name": "r²SCAN", "program": "dft", "known_error": "In our tests on 74 crystals, none a known magnet or with a U, 83 quadrupole couplings lay typically 10% from the measured ones, but small ones can be far off, and in four salts with nearly degenerate d orbitals Fe's Mössbauer splittings were mostly 1.6 to 3 times too large."}, "notes": ["The gradients are for atoms at rest. Vzz is the tensor's principal value of largest size. A coupling is the size of eQVzz/h, for the isotope's tabulated quadrupole moment Q (Stone, IAEA, INDC(NDS)-0833, 2021). A site's number counts its element's sites in the structure's order.", "Spin–orbit coupling is left out, which can move the gradients at and beside Sn. In our tests it moved some heavy elements' by next to nothing, and Bi's in Bi₂Se₃ by over half.", "The gradients are those of the magnetic state, whose order, uneven filling of the orbitals or slight distortion can give a site a gradient or an asymmetry that the structure's symmetry forbids. Where it makes a site's atoms differ, the largest is given. An NQR line leaves out the hyperfine field of that order, which would split it.", "The remaining notes are on the crystal's structure and ground state.", "r²SCAN puts the magnetic metals Cr, Fe and Co too low in energy beside many of their compounds, so one that has been made can seem unstable, most of all where that element is among its competing phases.", "r²SCAN can give a metal moments that are too large, or that the real one lacks, and can choose the wrong order."], "caution": "Some of these results are doubtful; see the notes after them.", "values": {"sites": {"La": {"Vzz_1e21_V_per_m2": 3.92, "asymmetry": 0.37, "isotope": "139La", "quadrupole_coupling_size_MHz": 19.5, "highest_NQR_line_MHz": 4.13}, "Co1": {"Vzz_1e21_V_per_m2": -1.76, "asymmetry": 0.45, "Vzz_axis": "at 49° to its shortest bond (to Sn)", "isotope": "59Co", "quadrupole_coupling_size_MHz": 17.9, "highest_NQR_line_MHz": 3.76}, "Co2": {"Vzz_1e21_V_per_m2": 2.76, "asymmetry": 0.1, "Vzz_axis": "at 40° to its shortest bond (to Sn)", "isotope": "59Co", "quadrupole_coupling_size_MHz": 28.0, "highest_NQR_line_MHz": 5.99}, "Sn1": {"Vzz_1e21_V_per_m2": -15.5, "asymmetry": 0.01}, "Sn2": {"Vzz_1e21_V_per_m2": -4.17, "asymmetry": 0.59}}}, "structure": {"cell": {"a": 6.33, "b": 6.301, "c": 10.582, "beta": 91.7}, "sites": [["La", "4i", 0.2404, 0, 0.2481], ["Co", "4g", 0, 0.22, 0], ["Co", "4i", 0.2586, 0, 0.6298], ["Sn", "4h", 0, 0.2482, 0.5], ["Sn", "4i", 0.2665, 0, 0.8743]], "relaxed_in": "r²SCAN", "starting_structure": "a calculated one from the Alexandria database"}, "ground_state": {"method": "r²SCAN", "program": "dft", "energy_above_hull_meV_per_atom": 136, "magnetic_order": "antiferromagnetic"}, "notes_on_the_results": {"notes": ["By Löwdin's projections, Co1's d orbitals hold 7.79 electrons, and dxy + dx²−y² − (dxz + dyz)/2 − dz² is −0.11, with z along the axis of Vzz; Co2's d orbitals hold 7.89 electrons, and dxy + dx²−y² − (dxz + dyz)/2 − dz² is +0.11, with z along the axis of Vzz. These counts move charge from anions to cations, so they compare only between sites with like neighbours, and to about 0.03 electron. A positive imbalance makes Vzz more positive, but uneven p orbitals, which aren't counted, often outweigh it.", "At La, Sn1 and Sn2, a coarser mesh of k-points may change the gradient by up to a quarter, or by 0.04 × 10²¹ V/m² where it is small.", "The remaining notes are on the crystal's structure and ground state.", "The crystal's relaxation began in space group P2_1/m with 10 atoms in the primitive cell, and didn't keep that symmetry.", "Another structure of this formula, one built by analogy with a form of LaCo₂Ge₂, in space group I4/mmm, lies 6 meV per atom below the crystal."]}, "run_times": {"this_property": ["r²SCAN single point with electric field gradients, 2 runs (20 atoms, spin-polarised): 3.3 min (240 k-points) and 4.5 min (480 k-points) on 16 vCPUs.", "r²SCAN single point (20 atoms, 240 k-points, spin-polarised): 6.2 min on 16 vCPUs (Intel Xeon).", "Together these used 3.8 vCPU-hours."]}}